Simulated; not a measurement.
{"formula": "CsKPuCl6", "space_group": "P-31c", "property": "magnetic ground state among collinear orders", "method": {"name": "r²SCAN+rVV10", "program": "dft", "known_error": "On compounds of Ce, Yb and the actinides in our tests, it told rightly whether a magnet has a net moment or is an antiferromagnet in 29 of 41, and gave moments to 30 of 43 that have no magnetic order."}, "notes": ["The moments are spins alone, and a site's is that within a sphere whose radius is about 0.4 of its atom's shortest bond.", "The values with spin–orbit coupling rest on a further run, with no atom moved and the spins started along c. All the others leave it out. A small change in an actinide's spin doesn't show that the coupling matters little.", "A partly filled 5f shell has several states in r²SCAN, and a calculation can end in one that is up to 0.1 eV per atom above the lowest, with another gap and another ranking of the magnetic orders.", "The moments on plutonium are the spins alone, without the orbital moment, which opposes the spin and is usually as large or larger. The real moments on plutonium, and their order, may be quite different, or they may vanish.", "r²SCAN puts the filled 5f levels of plutonium too high and the empty ones too low, so the real gap may be much wider than r²SCAN's, as it was by 1.5 to 2 eV in our tests of three dioxides.", "With spin–orbit coupling a gap in r²SCAN+rVV10 is usually too narrow, so it needn't be nearer the real one than the gap without."], "caution": "Some of these results are doubtful; see the notes after them.", "structure": {"cell": {"a": 7.783, "c": 12.738}, "sites": [["Cs", "2b", 0, 0, 0], ["K", "2c", "1/3", "2/3", 0.25], ["Pu", "2d", "2/3", "1/3", 0.25], ["Cl", "12i", 0.0487, 0.401, 0.6341]], "relaxed_in": "r²SCAN+rVV10", "starting_structure": "a calculated one from the Alexandria database"}, "values": {"magnetic_order": "ferromagnetic", "kind_of_order_is_decided_in_this_method": false, "net_moment_μB_per_formula_unit": 4.0, "magnetisation_T": 0.14, "site_moments_μB": {"Pu": 3.85}, "with_spin_orbit": {"sizes_of_spin_moments_μB": {"Pu": 3.67}, "net_spin_moment_μB_per_formula_unit": 3.86}, "without_it_on_the_same_k_points": {"sizes_of_spin_moments_μB": {"Pu": 3.85}, "net_spin_moment_μB_per_formula_unit": 4.0}, "list_of_orders_from_another_structure_or_filling": [{"order": "spins opposed in half of the Pu–Pu pairs at 7.79 Å", "energy_meV_per_magnetic_atom": -221}, {"order": "spins opposed in 2/3 of the Pu–Pu pairs at 7.79 Å", "energy_meV_per_magnetic_atom": -221}, {"order": "spins opposed in 7/12 of the Pu–Pu pairs at 7.79 Å", "energy_meV_per_magnetic_atom": -215}, {"order": "parallel spins", "energy_meV_per_magnetic_atom": 0}]}, "ground_state": {"method": "r²SCAN+rVV10", "program": "dft", "energy_above_hull_meV_per_atom": 62}, "notes_on_the_results": {"notes": ["By their coarse meshes of k-points, the list's energies can be several meV off.", "The runs in the list of orders had another structure, spin state or filling of the orbitals than the ground state, so their energies don't measure the coupling of its spins.", "The magnetic order is undecided, since the lowest states are too close to rank with confidence. One of them has opposed spins and no net moment, and the values are for another.", "This is the lowest state found from 16 collinear starts. The list's distances and energies, per Pu, are from rougher runs with fewer k-points, on one structure close to the final one. With the two compared states relaxed and with the full k-points, the best other state lies within 0.1 meV per Pu of it. The list leaves out further states, from 0.0 up.", "Parallel spins gain 157 meV per Pu by a distortion that changes the crystal's symmetry, to which an opposed order led, and the comparison allows for that. Much of that gain may come from another filling of the f orbitals, and not from the atoms' moves.", "A distortion to a lower symmetry strains the crystal by up to 1.8% and shifts atoms by up to 0.05 Å, which is averaged out in the structure that is given.", "The list has an opposed order 221 meV per Pu below parallel spins, and no final run has, so they probably reached different fillings of the orbitals. So the order is in doubt, and the final runs' difference needn't be a coupling of the spins."]}}